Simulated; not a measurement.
{"title": "Diffusion of Si through RuTi, by Ru vacancies", "series": ["Guests in RuTi, on the Ru site", "Si in intermetallic compounds, on a host atom's site"], "method": "Plane-wave PAW DFT in our DFT code, in a neutral periodic cell of the ideal crystal, of fixed size, at 0 K, with no zero-point energy or spin–orbit coupling. The learned potential PET-OMat-S 1.0 proposed starting structures, and gives none of the values. r²SCAN relaxed them with quicker settings: a 2×2×2 k-mesh, a smearing of 0.2 eV, coarser grids, larger cores for a host's late metals, and plane waves that fade out around 390 eV. r²SCAN's energies are single points at those structures, on a 5×5×5 mesh (interpolated from a coarser one) with that cutoff at 450 eV and a search for lower electronic and magnetic states, and are extrapolated from a smearing of 0.1 eV to none. PBEsol, RPBE and optB86b-vdW gave single points on the coarse mesh, with spin only where r²SCAN has moments and with those structures stretched to each one's own lattice, and take r²SCAN's correction for the mesh.", "search": "The potential found 8 forms and tried 49 paths between them. r²SCAN then made 10 relaxations, screened the saddles that could matter by single points, and made 6 climbing-image elastic bands, from bent starts. No saddle's vibrations were calculated. The search allows one vacancy, within 5.6 Å of the guest, and at most one host atom on a wrong site, so it leaves out clusters of vacancies. This is diffusion through the perfect lattice, while in a real film grain boundaries are often much faster.", "definitions": "The migration barrier is the highest saddle of the lowest path found on which the guest can travel without end, over the defect's lowest form. The pair has to travel as a whole, so the vacancy must also get round the guest, or leave it and come back. A binding energy is positive where the two attract. The activation energies are the highest saddle over the lone guest on its site, with and without the cost of making the vacancy, and hold at low temperature while few guests are paired. But where a vacancy costs less than the binding energy, most guests on these sites are paired in equilibrium, so the one with equilibrium vacancies counts from the pair, and equals the migration barrier. Clusters aren't allowed for. A guest that prefers another sort of site has to pay that difference too. A removed host atom goes to a reservoir at either of two limits. Each is where the host meets that pure element (hexagonal close-packed Ru; hexagonal close-packed Ti) or, if that comes first, where the other element's vacancies cost nothing. Each method has its own limits, which are named as in r²SCAN. These are outer bounds, which ignore antisites, the host's other compounds and any that the guest would form. A relaxation volume is by how much the defect would swell a free crystal, and directions are on the conventional cell's three axes.", "known_errors": "Against measurements, the main method's activation energies with equilibrium vacancies, taken at a pure element's chemical potential or midway between the two and not at these records' narrower limits, were 51% off on average (2.25 eV, and at worst 101% too high, for Mo in MoSi₂) for 10 cases in TiC, ZrC, NbC, NiAl, MoSi₂, TiSi₂, CoSi₂ and TiN, and 9 were too high. That misses our mark for the values. The other functionals erred alike. The cell's size and the search's limits explain a part. The rest, which wasn't tested, is probably that real samples are off stoichiometry, and diffuse by clusters of defects or along boundaries. So diffusion in a real film may be many decades faster. The barrier wasn't checked apart from the other terms. In tests, a final mesh 1.6 times as dense moved 9 barriers by 0.01 eV on average (0.4% of their size, and 0.03 eV at most), and 21 vacancies' formation energies by 0.03 eV on average (1.4% of their size, and 0.13 eV at most). Cells of twice the size moved 14 barriers by 0.09 eV on average (3.0% of their size, and 0.39 eV at most), and 12 vacancies' formation energies by 0.07 eV on average (2.3% of their size, and 0.29 eV at most). VASP in our DFT code's place moved 7 barriers by 0.01 eV on average (0.3% of their size, and 0.02 eV at most), and 4 vacancies' formation energies by 0.01 eV on average (0.3% of their size, and 0.02 eV at most). The search can miss a lower path or form. Of 53 routes that a test searched again, twice as hard and with other potentials, 4 ended with a saddle or a resting form over 0.1 eV lower, and 2 with one that much higher, by up to 23% of the barrier. Binding energies are less sure in proportion. The denser mesh moved 7 of them by 0.03 eV on average (9% of their size, and 0.06 eV at most), and the larger cells moved 10 by 0.04 eV (10%, and 0.14 eV at most).", "doubts": ["Some of these results are doubtful; see the notes after them."], "host": {"name": "RuTi", "structure": "CsCl type", "space_group": "Pm-3m (221)", "r²SCAN lattice constants, Å": [3.066, 3.066, 3.066], "r²SCAN bulk modulus, GPa": 229, "supercell": "108 sites, at least 13.01 Å from their images", "formation energy, eV per atom": {"r²SCAN": -0.85, "PBEsol": -0.75, "RPBE": -0.74, "optB86b-vdW": -0.76}, "r²SCAN mean Bader charges, e": {"Ru": -1.45, "Ti": 1.45}, "r²SCAN chemical potentials, in eV from the pure elements'": {"Ru-rich": {"Ru": 0.0, "Ti": -1.7}, "Ti-rich": {"Ru": -1.7, "Ti": 0.0}}}, "values": {"migration barrier, eV": {"r²SCAN": 4.12, "PBEsol": 4.02, "RPBE": 3.77, "optB86b-vdW": 3.91}, "vacancy's formation energy, eV": {"against pure Ru": {"r²SCAN": 2.89, "PBEsol": 2.72, "RPBE": 2.51, "optB86b-vdW": 2.67}, "Ru-rich": {"r²SCAN": 2.89, "PBEsol": 2.72, "RPBE": 2.51, "optB86b-vdW": 2.67}, "Ti-rich": {"r²SCAN": 1.19, "PBEsol": 1.21, "RPBE": 1.03, "optB86b-vdW": 1.14}}, "activation energy with equilibrium vacancies, eV": {"Ru-rich": {"r²SCAN": 6.71, "PBEsol": 6.53, "RPBE": 6.05, "optB86b-vdW": 6.39}, "Ti-rich": {"r²SCAN": 5.01, "PBEsol": 5.02, "RPBE": 4.57, "optB86b-vdW": 4.86}}, "binding energy of the lowest pair, eV": {"r²SCAN": 0.3, "PBEsol": 0.2, "RPBE": 0.22, "optB86b-vdW": 0.19}, "activation energy at a fixed concentration of vacancies, eV": {"r²SCAN": 3.82, "PBEsol": 3.81, "RPBE": 3.54, "optB86b-vdW": 3.72}, "r²SCAN binding energy of a pair 5.31 Å apart, partly with the quicker settings, eV": 0.08, "the path's highest hop that moves the guest": {"in which": "the guest moves 2.7 Å and an atom of Ti moves 2.56 Å", "its top over the lowest pair, eV": {"r²SCAN": 2.42, "PBEsol": 2.26, "RPBE": 2.16, "optB86b-vdW": 2.09}}, "directions": "That barrier is for travel in all three dimensions.", "agreement": "r²SCAN, PBEsol, RPBE and optB86b-vdW put the migration barrier from 3.77 to 4.12 eV, a spread of 8% of r²SCAN's value."}, "rates": {"about": "Each is log₁₀ of a rate in s⁻¹, as ν exp(−E/kT) with that functional's energy. ν is 4.1 THz, the frequency in a sine-shaped well of the limiting hop's r²SCAN height, length and mass. That leaves out the entropy and the number of equivalent hops, which can add two or more decades, and an error of 0.1 eV is 0.75 decades at 400 °C.", "one pair's passages over the highest saddle": {"100 °C": {"r²SCAN": -43.1, "PBEsol": -41.6, "RPBE": -38.2, "optB86b-vdW": -40.2}, "400 °C": {"r²SCAN": -18.3, "PBEsol": -17.5, "RPBE": -15.6, "optB86b-vdW": -16.7}, "800 °C": {"r²SCAN": -6.8, "PBEsol": -6.3, "RPBE": -5.1, "optB86b-vdW": -5.7}}}, "the lowest form, in r²SCAN": {"form": "The guest is on a site of Ru, 0.03 Å from its centre. Empty site: Ru (3.1 Å from the guest).", "guest's nearest atoms' distances, Å": {"Ti": [2.67, 2.67, 2.67, 2.67, 2.68, 2.68, 2.68, 2.68], "Ru": [2.98, 3.03, 3.03, 3.03, 3.03]}, "guest's Bader charge, e": -1.33, "guest's Bader volume, Å³": 20.1, "guest's moment, μB": 0.0, "relaxation volume, Å³": -3.4, "atoms around the guest (x y z from it, Å)": "Ti 1.56 1.56 -1.51; Ti 1.56 -1.56 -1.51; Ti -1.56 1.56 -1.51; Ti -1.56 -1.56 -1.51; Ti -1.51 -1.51 1.62; Ti -1.51 1.51 1.62; Ti 1.51 -1.51 1.62; Ti 1.51 1.51 1.62; Ru 0.00 0.00 -2.98; Ru 0.00 3.03 0.03; Ru 3.03 0.00 0.03; Ru -3.03 0.00 0.03; Ru 0.00 -3.03 0.03"}, "the highest saddle, in r²SCAN": {"on a hop in which": "an atom of Ru moves 3.08 Å", "that atom's nearest atoms' distances, Å": {"Si": [2.26], "Ti": [2.3, 2.38, 2.54]}, "guest's nearest atoms' distances, Å": {"Ru": [2.26, 2.35, 2.37, 2.56, 2.62, 2.71], "Ti": [2.68, 2.73, 2.85]}, "guest's Bader charge, e": 0.37, "guest's Bader volume, Å³": 11.5, "guest's moment, μB": 0.03, "relaxation volume, Å³": 1.3, "atoms around the guest (x y z from it, Å)": "Ru -0.07 -1.73 -1.46; Ru 1.54 1.20 1.31; Ru -1.58 1.19 1.30; Ru 1.46 1.13 -1.78; Ru -1.52 1.15 -1.79; Ti -1.45 -1.91 1.18; Ru 1.46 -1.90 1.25; Ti -0.03 2.72 -0.25; Ti -0.02 -0.37 2.82; Ti 2.93 -0.45 -0.32; Ti -3.00 -0.43 -0.35; Ti -0.04 -0.38 -3.42"}, "path": {"about": "Energies here are r²SCAN's with the quicker settings, over form A, which is the lowest with the final ones. These hops can be repeated without end, and each round advances the guest by 2.17 Å along [0 1 -1] on average.", "forms": {"A": {"energy, eV": 0.0, "form": "The guest is on a site of Ru, 0.03 Å from its centre. Empty site: Ru (3.1 Å from the guest)."}, "B": {"energy, eV": 1.48, "form": "The guest is on a site of Ti, 0.06 Å from its centre. Empty or shared site: Ru (2.7 Å from the guest). An atom of Ti (2.7 Å from the guest) stands on a site of Ru."}, "C": {"energy, eV": 1.0, "form": "The guest is on a site of Ti, 0.09 Å from its centre. Empty or shared site: Ru (2.6 Å from the guest). An atom of Ti (2.7 Å from the guest) stands on a site of Ru."}}, "hops": [{"from": "A", "to": "B", "in which": "the guest moves 2.7 Å and an atom of Ti moves 2.56 Å", "top, eV": 2.54}, {"from": "B", "to": "C", "in which": "an atom of Ru moves 3.08 Å", "top, eV": 4.28}, {"from": "C", "to": "B", "in which": "an atom of Ru moves 3.08 Å", "top, eV": 4.28}, {"from": "B", "to": "B", "in which": "an atom of Ti moves 3.12 Å", "top, eV": 2.96}, {"from": "B", "to": "A", "in which": "the guest moves 2.7 Å and an atom of Ti moves 2.56 Å", "top, eV": 2.54}]}, "notes_on_the_results": {"doubts": ["The final run for the highest saddle fell 0.18 eV into another electronic or magnetic state, and the atoms weren't relaxed again.", "The final run for another saddle fell 0.10 eV into another electronic or magnetic state, and the atoms weren't relaxed again.", "A host atom's hop limits the path, and atoms can take wrong sites well under its top. Cycles with two host atoms on wrong sites weren't tried, so the barrier is an upper bound."]}, "run_times": ["r²SCAN relaxation of the perfect supercell, in our DFT code (108 atoms): 68 s on 16 vCPUs (AMD EPYC).", "r²SCAN single points at the full cutoff, on the fine mesh with a search for lower electronic states, and on the coarse mesh, in our DFT code, 7 runs (107 to 108 atoms): 961 to 2,485 s each on 16 vCPUs (AMD EPYC, Intel Xeon).", "single points in PBEsol, RPBE, optB86b-vdW, in our DFT code, 4 runs (107 to 108 atoms): 183 to 5,604 s each on 8 vCPUs (AMD EPYC, Intel Xeon).", "relaxations of a reference crystal or molecule in each functional, in our DFT code, 8 runs (2 to 8 atoms): 6 to 13 s each on 8 vCPUs (AMD EPYC).", "a search for forms and paths with the learned potential PET-OMat-S 1.0, which only proposes structures (107 atoms): 730 s on 8 vCPUs (AMD EPYC).", "a stretch of the search for the lowest path, which is many r²SCAN relaxations and elastic bands, in our DFT code, 2 runs (107 atoms): 2,468 to 2,813 s each on 16 vCPUs (AMD EPYC, Intel Xeon).", "a search for single sites' forms with the learned potential PET-OMat-S 1.0, which only proposes structures, 2 runs (107 to 108 atoms): 46 to 382 s each on 4 vCPUs (AMD EPYC).", "r²SCAN relaxations of one site, in our DFT code, 2 runs (107 to 108 atoms): 60 to 142 s each on 8 vCPUs (AMD EPYC, Intel Xeon)."]}